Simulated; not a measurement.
{"formula": "MgAu8In2", "space_group": "Immm", "property": "optical response and colour of a metal", "method": {"name": "r²SCAN", "program": "dft", "known_error": "In our tests on 21 metals, its reflectance near 633 nm missed the measured one by 4 percentage points in the median, but by 19 to 28 in copper, TiN and AuAl₂, and in an earlier test by 38 in VN."}, "notes": ["The spectrum is that of independent particles, without local fields or spin–orbit coupling. The free electrons' damping isn't calculated, but taken as 0.1 eV. The transitions between bands are smeared by 0.1 eV, and their lifetimes, which would smooth peaks and dips, are left out.", "A reflectance is a flat surface's at normal incidence, and the colour is that of its mirror reflection in daylight. They and ε are means over polarisations. The film is free-standing and has that mean ε, and the sunlight is AM1.5G. The sphere is far smaller than the wavelength, and a value for a range is a mean over photon energy.", "r²SCAN puts the filled d bands of Au too high, so any transitions from them begin too low, in a true metal by some tenths of an eV.", "The lowest plasmon is taken as the first energy at which ε₁ rises through zero with an ε₂ under 2, or under 5 if that zero is sharp."], "values": {"unscreened_plasma_energy_of_free_electrons_eV": 6.64, "least_unscreened_plasma_energy_over_polarisations_eV": 6.03, "polarisation_of_plasmon_and_onset": "along b", "lowest_plasmon_eV": null, "interband_onset_eV": null, "reflectance_percent": {"450 nm": 62, "550 nm": 72, "633 nm": 79, "650 nm": 80}, "permittivity_at_633_nm": {"ε1": -16, "ε2": 9.7}, "interband_ε2": {"0.5 eV": 126, "0.75 eV": 62, "1 eV": 34, "1.25 eV": 19, "1.5 eV": 13, "2 eV": 9.0, "3 eV": 7.3, "5 eV": 4.5}, "plasmonic_quality_−ε1/ε2_at_633_nm": 1.7, "colour_CIELAB": {"L*": 88, "a*": 2, "b*": 9, "C*": 9}, "sunlight_absorbed_by_an_opaque_piece_percent": 21, "daylight_through_a_10_nm_film_percent": 35, "width_of_hyperbolic_range_eV": 0.0, "absorption_of_a_small_sphere_in_water_um2_per_um3": {"400 to 700 nm": 22, "700 to 1350 nm": 1.9}, "mean_interband_ε2_from_800_to_2500_nm": 43}, "structure": {"cell": {"a": 3.983, "b": 8.535, "c": 12.232}, "sites": [["Mg", "2a", 0, 0, 0], ["Au", "4h", 0, 0.2619, 0.5], ["Au", "4j", 0.5, 0, 0.172], ["Au", "8l", 0, 0.2533, 0.1634], ["In", "4i", 0, 0, 0.3576]], "relaxed_in": "r²SCAN", "starting_structure": "a calculated one from the Alexandria database"}, "ground_state": {"method": "r²SCAN", "program": "dft", "energy_above_hull_meV_per_atom": 13, "magnetic_order": "none"}, "notes_on_the_results": {"notes": ["The free electrons' plasma energy is 6.64 eV (6.7 along a, 7.1 along b and 6.0 along c). The plasmon is given for light polarised along b, where the crystal conducts best. That polarisation's ε₁ first rises through zero at 9.31 eV, but with an ε₂ of 2.4 that is too damped to count as a plasmon. With such a loss a zero counts only if its width is under a fifth of its energy, and this one's width is 7.95 eV. That polarisation has no plasmon up to 22 eV.", "For light polarised along b, the ε₂ of the transitions between bands is already over 1 at 0.3 eV, the lowest energy that is looked at, so no onset is given.", "At 633 nm, depending on the polarisation, it reflects 77% along a, 82% along b and 77% along c, a contrast of 5 points.", "The absorption of a small sphere of it in water has no strong, clear peak between 0.5 and 5 eV, but rises to 96 μm² per μm³ by 5 eV. The sphere's plasmon needs ε₁ near −3.5 and a small ε₂."]}, "run_times": {"this_property": ["r²SCAN single point with independent-particle optics (11 atoms, 288 k-points, 72-point k-mesh for the optics, 157 bands, k·p interpolation between the k-points): 1.8 min on 4 vCPUs (AMD EPYC)."]}}